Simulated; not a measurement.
{"material": "S in Ti", "family": "solutes and basal stacking faults in ruthenium and titanium", "design": {"metal": "Ti", "solute": "S"}, "method": "The DFT code. r²SCAN with PAW at 420 eV and Gaussian smearing of 0.2 eV, extrapolated to none. Periodic stacks of six basal layers of four atoms, with and without the intrinsic fault I₂, have their atoms relaxed in a fixed cell, on a mesh of 17×17×6 k-points in Ru and 15×15×6 in Ti. A solute's volume comes from the stress in a crystal of 96 atoms, which the learned potential PET-OMat (for Ru) or PET-MAD (for Ti) relaxes first. V, Cr, Mn, Fe and Co are given a starting spin. If that potential finds that a rattle lowers any stack with the solute, all four start from its rattled minima, on a coarser mesh.", "check_against_measurements": {"summary": "No measured slope was found for any hcp metal, so the checks are on others. Five solutes' slopes in Cu and Ag were off by 60% of their size, and the ratio between two pure fcc metals' faults by about 30%. A sixth slope, of Mg in Al (Kritzinger 1967), whose measured change is within its own error, was missed by 36 mJ/m² for each at.%. The one hcp metal with a measured fault, Co, came out with the wrong sign (−75 mJ/m², against 27, Korner 1983), and so isn't offered.", "properties": {"slope of the stacking-fault energy": {"bar": "unchecked", "least_change_taken_as_resolved": "20 mJ/m² per at.%"}}}, "no_result": "In the learned potential PET-MAD, two layers of a stack slide 0.9 Å over each other, so it no longer has the stacking that was meant.", "run_times": ["r²SCAN lattice constants in the DFT code (2 atoms): 86 s on 16 vCPUs (Intel Xeon).", "r²SCAN equation of state in the DFT code (2 atoms): 23 s on 16 vCPUs (Intel Xeon).", "vibrations with the learned potential PET-MAD (96 atoms): 45 s on 16 vCPUs (AMD EPYC).", "search for sites, and vibrations, with the learned potential PET-MAD (96 atoms): 257 s on 16 vCPUs (AMD EPYC).", "r²SCAN relaxation, 4 runs (24 to 97 atoms): 23 to 1,285 s each on 16 vCPUs (AMD EPYC, Intel Xeon).", "r²SCAN relaxation (24 atoms): 325 s on 60 vCPUs (AMD EPYC).", "search for states of lower symmetry with the learned potential PET-MAD (24 atoms): 49 s on 16 vCPUs (AMD EPYC)."]}